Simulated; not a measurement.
{"formula": "BaAuScSe2S", "space_group": "Cmcm", "property": "orbital make-up of the electronic states", "method": {"name": "r²SCAN, with Löwdin's projections of the states", "program": "our DFT code", "known_error": "In our tests on 61 crystals, our DFT code and VASP agreed within 0.05 eV on a centre and 1 point on a share nine times in ten, but another choice of orbitals often changes a share by 10 to 60% of itself, and typically moves a centre by 0.1 eV, or by 0.3 for an early metal's d and 0.7 for a metal's p."}, "notes": ["Our DFT code projects the states on free atoms' orbitals, made orthogonal by Löwdin's method, and our own script averages over energy, so counts and shares are approximate.", "A shell's centre is the mean energy of the middle 80% of its filled states, over all its element's atoms, and its marks are the means around their 10% and 90% points. Its count includes its share of the bonds, so a formally empty shell has one too.", "Energies are from the valence-band top, and states are counted down to −12 eV, or −17 for Ba 5p, Sc 3d, Se 4p and S 3p. A shell may have gaps between its marks, so its centre is a mean and needn't be a level. Weight in a distant band can pull a mark far out, and the centre too.", "The shares of the highest filled and the lowest empty state are means over any states that are degenerate with them. Those within 0.3 eV can differ, since a flatter band nearby can outweigh that state.", "The rest of the states lies in shells that aren't named, such as most elements' outer s, or in no orbital, as between the atoms. Most metals' empty p shells aren't projected on, so their neighbours' counts and shares take in part of that weight.", "The empty d shell of Ba is projected on for the shares, and not for the counts.", "The d shells of Ba and Sc are wide enough to take in part of the neighbours' states, so their weight in the filled states can be too high.", "These states are calculated without spin–orbit coupling, which would split Au 5d, Ba 5p and Se 4p.", "The remaining notes are on the crystal's structure and ground state.", "The gap in r²SCAN is typically 20 to 30% too narrow, by our tests."], "structure": {"cell": {"a": 4.093, "b": 13.878, "c": 10.278}, "sites": [["Ba", "4c", 0, 0.2558, 0.25], ["Au", "4c", 0, 0.5351, 0.25], ["Sc", "4a", 0, 0, 0], ["Se", "8f", 0, 0.3662, 0.5404], ["S", "4c", 0, 0.9291, 0.25]], "relaxed_in": "r²SCAN", "starting_structure": "a calculated one from the Open Quantum Materials Database"}, "values": {"filled_shells": {"Ba 5p": {"electrons_per_atom": 6.0, "centre_eV": -13.22, "lower_mark_eV": -14.0, "upper_mark_eV": -12.4}, "Au 5d": {"electrons_per_atom": 9.6, "centre_eV": -4.04, "lower_mark_eV": -5.3, "upper_mark_eV": -1.3}, "Sc 3d": {"electrons_per_atom": 1.6, "centre_eV": null, "lower_mark_eV": null, "upper_mark_eV": -1.1}, "Se 4p": {"electrons_per_atom": 5.0, "centre_eV": -2.75, "lower_mark_eV": -5.0, "upper_mark_eV": -1.0}, "S 3p": {"electrons_per_atom": 5.0, "centre_eV": -3.38, "lower_mark_eV": -5.6, "upper_mark_eV": -0.9}}, "shares_within_0.3_eV_of_the_valence_band_top_percent": {"S 3p": 38, "Se 4p": 32, "Au 5d": 23, "Ba 5d": 3, "Sc 3d": 2, "the rest": 2}, "shares_within_0.3_eV_of_the_conduction_band_bottom_percent": {"Sc 3d": 73, "Ba 5d": 13, "Se 4p": 5, "Au 5d": 2, "S 3p": 1, "the rest": 6}, "shares_of_the_highest_filled_state_percent": {"S 3p": 38, "Se 4p": 37, "Au 5d": 21, "Ba 5d": 2, "the rest": 1}, "shares_of_the_lowest_empty_state_percent": {"Sc 3d": 63, "Ba 5d": 19, "Au 5d": 4, "Se 4p": 3, "S 3p": 2, "the rest": 9}}, "ground_state": {"method": "r²SCAN", "program": "our DFT code", "energy_above_hull_meV_per_atom": 93, "magnetic_order": "none"}, "notes_on_the_results": {"notes": ["Part of Sc 3d lies far down, among the s bands, which pull its lower mark down to −8.6 eV, and can pull its centre too, which comes out at −2.86 eV, so neither is given as a value.", "The highest energy at which Ba 5p holds most of the states is −13.01 eV, with no empty range between that and the next filled states."]}, "run_times": {"this_property": ["Our DFT code, r²SCAN single point with density of states, 2 runs (12 atoms, 147 k-points, 1,176-point k-mesh for the density of states): 41 to 43 s each on 16 vCPUs (AMD EPYC).", "Of these, the runs added for the analysis of the shells (methods run: r²SCAN) used 11 vCPU-minutes.", "Of these, the runs added for the analysis of the band edges (methods run: r²SCAN) used 11 vCPU-minutes.", "A calculation may also rest on runs that weren't added for it."]}}